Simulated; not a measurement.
{"formula": "Ni2FeSe4", "space_group": "C2/m", "property": "shifts of the vibrations at Γ with pressure", "method": {"name": "harmonic modes at Γ, from force constants by displacements in r²SCAN, in cells with 2% less and more volume, with the shape and atoms relaxed, in the same magnetic order", "program": "The DFT code, with our own scripts for the modes and their slopes", "known_error": "In our only test on a metal, Sb, the slope was nearly twice the measured one, while in 14 insulators without moments, half of 62 measured slopes, all under 10 cm⁻¹ per GPa, were met within 0.4."}, "notes": ["A Grüneisen parameter is −d ln ν/d ln V, and a slope is that times the frequency over the bulk modulus, both at zero pressure and 0 K.", "In our tests, two codes' Grüneisen parameters differed by up to 0.15 for lines above 170 cm⁻¹, and mostly by up to 0.4 for those from 90 to 150, and none under 90 was compared. For a line near 90 cm⁻¹ that pressure softens fast, they were −5.9 and −4.4.", "In our tests on 20 non-magnetic metals in r²SCAN, 1.5 times the k-points along each axis changed the highest line's Grüneisen parameter by 3% or less in 18, and by 10 and 14% in the other two.", "The cell's angles change too, so the axes' changes needn't add up to the volume's.", "The k-points can move a metal's low modes far: in our tests a denser mesh raised one by half in one metal, and made a large imaginary one real in another.", "The remaining notes are on the crystal's structure and ground state.", "A real form can lie above another if it is made at high pressure or temperature. DFT can also misrank two forms, as r²SCAN puts rutile above anatase, and hcp Co above bcc.", "A non-collinear magnetic order, of which none was calculated, may be lower.", "Without a U, r²SCAN can turn an insulating sulfide or selenide with moments into a metal, as r²SCAN did GaV₄S₈ in our tests, though most such metals had no gap in HSE06 either.", "r²SCAN can give a metal moments that are too large, or that the real one lacks, and can choose the wrong order."], "caution": "Some of these results are doubtful; see the notes after them.", "structure": {"cell": {"a": 12.672, "b": 3.609, "c": 6.26, "beta": 119.18}, "sites": [["Ni", "4i", 0.2585, 0, 0.2729], ["Fe", "2a", 0, 0, 0], ["Se", "4i", 0.1265, 0, 0.4556], ["Se", "4i", 0.3646, 0, 0.0295]], "relaxed_in": "r²SCAN", "starting_structure": "a calculated one from the Materials Project"}, "values": {"highest_mode_slope_cm-1_per_GPa": 4.2, "highest_mode_gruneisen_parameter": 1.24, "least_gruneisen_parameter_of_modes_from_50_cm-1": -0.1, "modes": [{"frequency_cm-1": 95, "symmetry": "Au", "allowed_in": "infrared", "gruneisen_parameter": 3.5, "slope_cm-1_per_GPa": 4.9, "kinetic_energy_and_motion": "Fe 71%, Se 18%; stretches Fe–Se"}, {"frequency_cm-1": 101, "symmetry": "Ag", "allowed_in": "Raman", "gruneisen_parameter": -0.1, "slope_cm-1_per_GPa": -0.2, "kinetic_energy_and_motion": "Se 82%, Ni 18%"}, {"frequency_cm-1": 101, "symmetry": "Bg", "allowed_in": "Raman", "gruneisen_parameter": 0.2, "slope_cm-1_per_GPa": 0.3, "kinetic_energy_and_motion": "Se 65%, Ni 35%"}, {"frequency_cm-1": 104, "symmetry": "Bu", "allowed_in": "infrared", "gruneisen_parameter": 1.1, "slope_cm-1_per_GPa": 1.7, "kinetic_energy_and_motion": "Se 71%, Fe 26%"}, {"frequency_cm-1": 126, "symmetry": "Bu", "allowed_in": "infrared", "gruneisen_parameter": 2.8, "slope_cm-1_per_GPa": 5.2, "kinetic_energy_and_motion": "Fe 68%, Se 25%; stretches Fe–Se"}, {"frequency_cm-1": 127, "symmetry": "Ag", "allowed_in": "Raman", "gruneisen_parameter": 1.2, "slope_cm-1_per_GPa": 2.3, "kinetic_energy_and_motion": "Se 79%, Ni 21%"}, {"frequency_cm-1": 130, "symmetry": "Au", "allowed_in": "infrared", "gruneisen_parameter": 3.1, "slope_cm-1_per_GPa": 6.0, "kinetic_energy_and_motion": "Se 82%, Fe 17%; stretches Fe–Se"}, {"frequency_cm-1": 140, "symmetry": "Bg", "allowed_in": "Raman", "gruneisen_parameter": 1.9, "slope_cm-1_per_GPa": 4.0, "kinetic_energy_and_motion": "Se 100%"}, {"frequency_cm-1": 165, "symmetry": "Bu", "allowed_in": "infrared", "gruneisen_parameter": 1.9, "slope_cm-1_per_GPa": 4.7, "kinetic_energy_and_motion": "Se 53%, Fe 40%; stretches Fe–Se"}, {"frequency_cm-1": 167, "symmetry": "Ag", "allowed_in": "Raman", "gruneisen_parameter": 0.9, "slope_cm-1_per_GPa": 2.2, "kinetic_energy_and_motion": "Se 92%"}, {"frequency_cm-1": 182, "symmetry": "Ag", "allowed_in": "Raman", "gruneisen_parameter": 1.09, "slope_cm-1_per_GPa": 2.9, "kinetic_energy_and_motion": "Se 59%, Ni 41%"}, {"frequency_cm-1": 206, "symmetry": "Bu", "allowed_in": "infrared", "gruneisen_parameter": 1.8, "slope_cm-1_per_GPa": 5.5, "kinetic_energy_and_motion": "Se 70%, Fe 24%; stretches Fe–Se"}, {"frequency_cm-1": 214, "symmetry": "Bg", "allowed_in": "Raman", "gruneisen_parameter": 1.33, "slope_cm-1_per_GPa": 4.2, "kinetic_energy_and_motion": "Ni 65%, Se 35%; stretches Ni–Se"}, {"frequency_cm-1": 216, "symmetry": "Ag", "allowed_in": "Raman", "gruneisen_parameter": 0.74, "slope_cm-1_per_GPa": 2.4, "kinetic_energy_and_motion": "Ni 81%, Se 19%; stretches Ni–Se"}, {"frequency_cm-1": 216, "symmetry": "Bu", "allowed_in": "infrared", "gruneisen_parameter": 0.72, "slope_cm-1_per_GPa": 2.3, "kinetic_energy_and_motion": "Ni 73%, Se 23%; stretches Ni–Se"}, {"frequency_cm-1": 218, "symmetry": "Au", "allowed_in": "infrared", "gruneisen_parameter": 1.15, "slope_cm-1_per_GPa": 3.7, "kinetic_energy_and_motion": "Ni 64%, Se 35%; stretches Ni–Se"}, {"frequency_cm-1": 221, "symmetry": "Bu", "allowed_in": "infrared", "gruneisen_parameter": 1.46, "slope_cm-1_per_GPa": 4.8, "kinetic_energy_and_motion": "Ni 56%, Se 28%, Fe 16%; stretches Ni–Se"}, {"frequency_cm-1": 229, "symmetry": "Ag", "allowed_in": "Raman", "gruneisen_parameter": 1.24, "slope_cm-1_per_GPa": 4.2, "kinetic_energy_and_motion": "Se 69%, Ni 31%; stretches Ni–Se"}], "bulk_modulus_GPa": 67, "percent_change_of_axes_for_1_percent_of_volume": {"a": 0.47, "b": 0.25, "c": 0.24}}, "ground_state": {"method": "r²SCAN", "program": "dft", "energy_above_hull_meV_per_atom": 48, "magnetic_order": "ferrimagnetic"}, "notes_on_the_results": {"notes": ["If it's really a metal, free electrons largely hide the infrared lines.", "A separate calculation of its harmonic spectrum, by frozen waves, found no imaginary mode at its own wavevectors.", "The remaining notes are on the crystal's structure and ground state.", "Another structure of this formula, one built by analogy in space group Fd-3m, lies 44 meV per atom below the crystal."]}, "run_times": {"this_property": ["r²SCAN relaxation in a fixed cell, 9 runs (7 atoms, 768 k-points, spin-polarised): from 31 s (2 steps) to 58 s (4 steps) on 16 vCPUs (AMD EPYC), summing to 6.6 min.", "r²SCAN finite-difference Γ-point phonons with their ground state, 3 runs (7 atoms, 768 k-points, spin-polarised): 12 to 15 min each on 16 vCPUs (AMD EPYC), summing to 42 min.", "Together these used 13 vCPU-hours."]}}